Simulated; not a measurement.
{"formula": "VPtSi", "space_group": "Pnma", "property": "orbital make-up of the electronic states", "method": {"name": "r²SCAN, with Löwdin's projections of the states", "program": "our DFT code", "known_error": "In our tests on 61 crystals, our DFT code and VASP agreed within 0.05 eV on a centre and 1 point on a share nine times in ten, but another choice of orbitals often changes a share by 10 to 60% of itself, and typically moves a centre by 0.1 eV, or by 0.3 for an early metal's d and 0.7 for a metal's p."}, "notes": ["Our DFT code projects the states on free atoms' orbitals, made orthogonal by Löwdin's method, and our own script averages over energy, so counts and shares are approximate.", "A shell's centre is the mean energy of the middle 80% of its filled states, over all its element's atoms, and its marks are the means around their 10% and 90% points. Its count includes its share of the bonds, so a formally empty shell has one too.", "Energies are from the valence-band top, and states are counted down to −12 eV, or −17 for V 3d and Si 3p. A shell may have gaps between its marks, so its centre is a mean and needn't be a level. Weight in a distant band can pull a mark far out, and the centre too.", "The shares of the highest filled and the lowest empty state are means over any states that are degenerate with them. Those within 0.3 eV can differ, since a flatter band nearby can outweigh that state.", "The rest of the states lies in shells that aren't named, such as most elements' outer s, or in no orbital, as between the atoms. Most metals' empty p shells aren't projected on, so their neighbours' counts and shares take in part of that weight.", "These states are calculated without spin–orbit coupling, which would split Pt 5d.", "The remaining notes are on the crystal's structure and ground state.", "r²SCAN can choose the wrong magnetic order, or give one to a crystal that really has none."], "caution": "The crystal's structure or ground state is in some doubt; see the notes after the results.", "structure": {"cell": {"a": 6.209, "b": 3.852, "c": 7.227}, "sites": [["V", "4c", 0.0284, 0.25, 0.1745], ["Pt", "4c", 0.1513, 0.25, 0.5651], ["Si", "4c", 0.2595, 0.25, 0.8768]], "relaxed_in": "r²SCAN", "starting_structure": "a calculated one from the Alexandria database"}, "values": {"filled_shells": {"V 3d": {"electrons_per_atom": 3.9, "centre_eV": -1.75, "lower_mark_eV": -5.1, "upper_mark_eV": -0.5}, "Pt 5d": {"electrons_per_atom": 8.9, "centre_eV": -4.93, "lower_mark_eV": -7.1, "upper_mark_eV": -2.5}, "Si 3p": {"electrons_per_atom": 3.1, "centre_eV": -4.62, "lower_mark_eV": -7.4, "upper_mark_eV": -1.4}}, "shares_within_0.3_eV_of_the_valence_band_top_percent": {"V 3d": 70, "Si 3p": 12, "Pt 5d": 10, "the rest": 9}, "shares_within_0.3_eV_of_the_conduction_band_bottom_percent": {"V 3d": 64, "Pt 5d": 19, "Si 3p": 13, "the rest": 4}, "shares_of_the_highest_filled_state_percent": {"V 3d": 70, "Si 3p": 14, "Pt 5d": 6, "the rest": 10}, "shares_of_the_lowest_empty_state_percent": {"V 3d": 62, "Pt 5d": 23, "Si 3p": 13, "the rest": 2}}, "ground_state": {"method": "r²SCAN", "program": "our DFT code", "energy_above_hull_meV_per_atom": 0, "magnetic_order": "antiferromagnetic"}, "notes_on_the_results": {"notes": ["The remaining notes are on the crystal's structure and ground state.", "Calculated moments can open a gap as narrow as this crystal's in one that is really a metal, as r²SCAN's do in TaSe₂, though a real gap may also be wider."]}, "run_times": {"this_property": ["Our DFT code, r²SCAN single point with density of states (12 atoms, 160 k-points, 1,080-point k-mesh for the density of states, spin-polarised): 84 s on 16 vCPUs (AMD EPYC)."]}}